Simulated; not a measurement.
{"defect": "a vacancy of O", "place": "4.1 Å into the amorphous Al₂O₃ from interface 1, monolayer WSe₂ under amorphous Al₂O₃", "stack": "amorphous Al₂O₃ on monolayer WSe₂", "series": ["the O vacancy in a stack of amorphous Al₂O₃ on monolayer WSe₂, by its depth at interface 1, monolayer WSe₂ under amorphous Al₂O₃"], "model": "The clean cell has 220 atoms and is 13.2 × 11.4 Å in the plane. It repeats 6 Å of monolayer WSe₂ and 13 Å of amorphous Al₂O₃, with no vacuum. The periodic stack alternates unstrained monolayer WSe₂ with amorphous Al₂O₃, whose outermost O atoms are 11 Å apart, across van der Waals gaps. The oxide's faces have 2.7 H atoms per nm², in six hydroxyl groups and one water molecule that is bound to Al. The oxide was melted and quenched alone, between flat walls, on the learned potential NEP89, and then annealed on the learned potential PET-MAD, while a restraint kept the film from polarising along the normal. This one was chosen from 8 that r²SCAN+rVV10 relaxed, by their energies, gaps, built-in fields and odd coordinations. r²SCAN+rVV10 aged it by keeping whichever of 126 local disturbances lowered it, and relaxed its atoms and its period. It is one model of many possible local structures.", "method": "Plane-wave PAW DFT in our DFT code, with waves that fade out about a cutoff of 510 eV and end at 561, the one k-point (¼, ¼, ¼) and 0.01 eV of Gaussian smearing. The meta-GGA r²SCAN and the screened hybrid HSE06 each relaxed all the atoms, at a fixed lattice. In this stack r²SCAN has rVV10 and HSE06 has D3(BJ), and the others have no dispersion. In the model that corrects for periodic images, the sheet has its bulk crystal's permittivities over one layer's spacing, and a further 0.6 Å of vacuum, with smoothed edges, parts it from the insulator on each side. That width was fitted to the far atoms' potentials in 58 charged states of such stacks with glasses, and in five with h-BN. The learned potential PET-MAD, which knows no charge, relaxed 58 starts near this site and proposed 21 forms. Rough neutral single points, and then the relaxed states' orbitals, suggested which charges could be stable with the Fermi level between about -1.6 and 3.1 eV on HSE06's scale below. No charge past ±4 was tried, nor past ±2 in a cell that differs from the clean one only by an O atom or an added H. r²SCAN relaxed the likeliest forms, and some that were built by rule, with the charge +2, +1 or 0. In each charge that it held, it also relaxed any new form among the lowest two that another learned potential found from those forms and 32 or more distortions. That search had two rounds, whose starts and forms are counted together, repeats included. The second had more and other distortions, and handed up to twice as many forms to r²SCAN. HSE06 relaxed the lowest of them and further starts, with the charge +2, +1 or 0. Each charge's lowest state was then solved again, in every functional, with a free spin and a search for lower electronic states. A charge counts only if it stays at the defect. Its periodic images are removed by this study's own solution of Komsa and Pasquarello's model, with a Gaussian charge and a fitted dipole between layers of calculated permittivity, lined up at the far atoms. As a check, HSE06 relaxed each state again in a cell of twice the area, without that search. A layer's band edges are calculated apart, in the same functional on a k-mesh, and lined up by the potential at its inner atoms. They are the bulk material's, and lack a thin layer's confinement, though a monolayer's are those of the lone sheet. A crystal's have r²SCAN's shift from spin–orbit coupling, which nothing else has, and a glass's lie in the tails of its bands. No energy has vibrations or temperature.", "known_errors": "Against 10 measured levels of dangling bonds at Si and SiC under SiO₂, HSE06 was 0.58 eV off on average (28% of the gap). That failed our check, as it did no better between like cases than predicting no change. On Si its +1/0 levels were on average 0.31 eV too low (28%), and its 0/−1 levels 0.13 eV too high (12%). On SiC those of a C adatom over a second-layer C, which may not be the measured centre, were 2.01 eV too high (62%). Against 46 measured levels of main-group defects in bulk crystals, placed in the middle of such stacks' channels, HSE06 gave a value for 43, and was 0.13 eV off on average (7% of the gap). That missed our marks, but beat predicting no change between like cases. Against 24 measured levels of transition metals placed likewise, HSE06 was 0.18 eV off on average (13% of the gap). That passed our check. Against 9 measured levels in insulators, which are less surely assigned, HSE06 gave a value for 7, and was 0.54 eV off on average (8% of the insulator's calculated gap), mostly too low. That missed our marks, but beat predicting no change between like cases. Against 36 measured valence offsets at insulators, HSE06 was 0.73 eV off on average (36% of their size), mostly too low. That missed our marks, but beat predicting no change between like cases. HSE06's isotropic hyperfine couplings were a median of 22% from 9 measured ones. That missed our marks, but beat predicting no change between like cases. A 4×4 k-mesh moved r²SCAN's formation energies of seven defects by up to 0.03 eV (about 1%) in a stack on Si that is 12 Å wide, and a Si vacancy's by 0.18 eV (about 5%) in one of 11 Å. The search for forms had one round unless the method says two, and it can miss a lower one, above all in a glass. After one round, a harder search put some charge over 0.1 eV lower in r²SCAN in 18 of 70 random defects, by 0.55 eV on average (19% of those formation energies) and up to 1.3. After two, a third round did so in 8 of 50 others, by 0.47 eV on average (23% of those formation energies) and up to 1.0. A state with fewer than two unpaired electrons had our DFT code's light search for lower electronic states, and its standard one lowered none of 180 such states. In 139 defects, VASP's r²SCAN levels on the same structures differed by 0.02 eV on average (0.8% of the first layer's HSE06 gap).", "notes": ["In HSE06's charge +2 the whole sheet has slid along the film, as only so small a cell allows. That is in its energy.", "A cell of twice the area moves HSE06's energy of charge +2 by +0.21 eV, so the values aren't converged to better than that.", "In HSE06 the far atoms' potential fits the model of charge +2 poorly, so its correction is less sure.", "No vacancy was annealed. An ionic glass can close up around an ionised one, so charge +2 may reach lower forms, which would raise its levels. In two bulk cells of amorphous IGZO, anneals gained 0.5 to 0.9 eV, though much of that may have been the glass's own ageing.", "The defect may have further levels in its own layer's wider gap, since a charge whose orbital lies in the bands of monolayer WSe₂ can't be kept on it here.", "A level within about 1 eV of an edge of amorphous Al₂O₃ may be that of a carrier which the glass traps by itself, beside the defect.", "At a level outside the gap of monolayer WSe₂, one of the two charges would in time give its carrier to those bands. It stays at the defect here, since this thin cell's gap is wider or its own atoms hold it."], "conventions": "Edges, levels and orbitals count from each functional's own valence edge of monolayer WSe₂, where that layer comes nearest to the defect. A formation energy has the Fermi level there, and exchanges atoms with O₂ molecules. Atoms keep their numbers in the clean stack. The near atoms' places count from the defect's centre, with z across the layers. Each is at its periodic image nearest that, so a bond may cross the cell's edge. An IAO charge is an atom's charge in our DFT code's intrinsic atomic orbitals. A distortion leaves out any shift of the whole sheet against the film.", "the_site_in_the_clean_stack_in_HSE06": {"atoms": [{"atom": "O138", "bonds_angstrom": ["Al 1.825", "Al 1.873", "Al 2.059", "Al 2.113"], "bond_angles_degrees": [84.7, 88.5, 96.6, 115.9, 124.9, 149.1], "iao_charge": -0.87}], "distances_between_its_neighbours_angstrom": [2.66, 2.79, 2.94, 3.28, 3.3, 4.02]}, "band_edges_eV": {"HSE06": {"monolayer WSe₂": {"valence": 0.0, "conduction": 1.75}, "amorphous Al₂O₃": {"valence": -2.34, "conduction": 3.1}}, "HISS": {"monolayer WSe₂": {"valence": 0.0, "conduction": 1.82}, "amorphous Al₂O₃": {"valence": -2.94, "conduction": 3.57}}, "TASK": {"monolayer WSe₂": {"valence": 0.0, "conduction": 1.49}, "amorphous Al₂O₃": {"valence": -1.82, "conduction": 4.3}}, "r²SCAN": {"monolayer WSe₂": {"valence": 0.0, "conduction": 1.41}, "amorphous Al₂O₃": {"valence": -1.68, "conduction": 2.61}}}, "lowest held charges as the Fermi level rises through the gap of monolayer WSe₂": {"HSE06": ["+2"], "HISS": ["+2"], "TASK": ["+2"], "r²SCAN": ["+2"]}, "charge_transition_levels": [{"charges": "+2/+1", "eV": {"HSE06": 2.67, "HISS": 2.83, "TASK": 2.63, "r²SCAN": 2.39}, "against monolayer WSe₂": {"over the conduction edge": ["HSE06", "HISS", "TASK", "r²SCAN"]}, "in_HSE06": {"both_charges_can_be_the_lowest": false, "note": "The two charges differ in their bonds, so the distortion and any relaxation energy include that rebonding, which may have a barrier.", "from the edges of monolayer WSe₂, eV": {"over_valence": 2.67, "under_conduction": -0.92}, "from the edges of amorphous Al₂O₃, eV": {"over_valence": 5.01, "under_conduction": 0.43}, "at the fixed atoms of charge +1": {"vertical_level_eV": 0.14, "relaxation_energy_eV": 2.53}, "eV in a cell of twice the area": 2.5}}, {"charges": "+2/0", "eV": {"HSE06": 2.16, "HISS": 2.38, "TASK": 2.01, "r²SCAN": 1.95}, "against monolayer WSe₂": {"over the conduction edge": ["HSE06", "HISS", "TASK", "r²SCAN"]}, "in_HSE06": {"both_charges_can_be_the_lowest": true, "mass_weighted_distortion_angstrom_root_u": 11.8, "note": "The two charges differ in their bonds, so the distortion and any relaxation energy include that rebonding, which may have a barrier.", "from the edges of monolayer WSe₂, eV": {"over_valence": 2.16, "under_conduction": -0.41}, "from the edges of amorphous Al₂O₃, eV": {"over_valence": 4.5, "under_conduction": 0.94}, "eV in a cell of twice the area": 2.06}}, {"charges": "+1/0", "eV": {"HSE06": 1.65, "HISS": 1.92, "TASK": 1.39, "r²SCAN": 1.51}, "against monolayer WSe₂": {"in the gap": ["HSE06", "TASK"], "over the conduction edge": ["HISS", "r²SCAN"]}, "in_HSE06": {"both_charges_can_be_the_lowest": false, "mass_weighted_distortion_angstrom_root_u": 9.4, "note": "The two charges differ in their bonds, so the distortion and any relaxation energy include that rebonding, which may have a barrier.", "from the edges of monolayer WSe₂, eV": {"over_valence": 1.65, "under_conduction": 0.1}, "from the edges of amorphous Al₂O₃, eV": {"over_valence": 3.99, "under_conduction": 1.45}, "at the fixed atoms of charge 0": {"vertical_level_eV": -0.42, "relaxation_energy_eV": 2.06}, "eV in a cell of twice the area": 1.61}}], "U = E(q+1) + E(q−1) − 2E(q), in eV, by q": {"+1": {"HSE06": -1.02, "HISS": -0.91, "TASK": -1.24, "r²SCAN": -0.88}}, "charge_states": [{"charge": "+2", "formation_energy_eV": {"HSE06": 2.47, "HISS": 2.32, "r²SCAN": 3.12}, "in_HSE06": {"net_spin_moment_mu_B": 0, "atoms": [{"atom": "Al75", "bonds_angstrom": {"O201": 1.746, "O128": 1.75, "O149": 1.778, "Se21": 2.624}, "bond_angles_degrees": [100.9, 107.0, 108.8, 110.1, 113.0, 116.9], "iao_charge": 1.26, "iao_charge_in_the_clean_stack": 1.35}, {"atom": "Al102", "bonds_angstrom": {"O183": 1.778, "O135": 1.789, "O167": 1.82, "O168": 1.884, "O178": 2.0}, "iao_charge": 1.33, "iao_charge_in_the_clean_stack": 1.27}, {"atom": "Al95", "bonds_angstrom": {"O155": 1.721, "O193": 1.757, "O135": 1.763, "O211": 1.8}, "bond_angles_degrees": [86.8, 102.7, 108.1, 110.6, 115.3, 125.3], "iao_charge": 1.37, "iao_charge_in_the_clean_stack": 1.31}, {"atom": "Al104", "bonds_angstrom": {"O209": 1.744, "O210": 1.759, "O183": 1.774, "O201": 1.799}, "bond_angles_degrees": [85.0, 104.4, 105.1, 106.5, 122.4, 129.8], "iao_charge": 1.37, "iao_charge_in_the_clean_stack": 1.34}, {"atom": "Al51", "bonds_angstrom": {"O141": 1.757, "O194": 1.769, "O132": 1.822, "O175": 1.837}, "bond_angles_degrees": [96.3, 98.6, 103.2, 110.2, 115.5, 132.5], "iao_charge": 1.37, "iao_charge_in_the_clean_stack": 1.37}, {"atom": "O172", "bonds_angstrom": {"Al90": 1.717, "Al86": 1.759}, "bond_angles_degrees": [115.2], "iao_charge": -0.94, "iao_charge_in_the_clean_stack": -0.89}, {"atom": "Al88", "bonds_angstrom": {"O200": 1.726, "O171": 1.751, "O165": 1.785, "O153": 1.867}, "bond_angles_degrees": [103.9, 104.6, 105.0, 108.1, 114.8, 119.6], "iao_charge": 1.33, "iao_charge_in_the_clean_stack": 1.32}, {"atom": "O135", "bonds_angstrom": {"Al95": 1.763, "Al102": 1.789, "Al57": 1.862}, "bond_angles_degrees": [101.2, 108.0, 135.1], "iao_charge": -0.89, "iao_charge_in_the_clean_stack": -0.86}], "distances_across_the_defect_angstrom": {"Al75–Al104": 3.09, "Al102–Al95": 3.28, "Al102–Al104": 3.29, "Al75–Al102": 4.38, "Al75–Al95": 4.39, "Al95–Al104": 4.56}, "new_bonds_angstrom": {"Se21–Al75": 2.62, "Al51–O175": 1.84, "Al88–O153": 1.87}, "broken_bonds_angstrom": {"Al51–O172": 2.71, "Al88–O135": 2.84, "Al111–O183": 3.04}, "largest_move_of_a_host_atom_angstrom": {"within 5 Å": 1.0, "beyond": 0.73}, "included_correction_for_periodic_images_eV": 0.42, "near_atoms_angstrom": {"O183": [-0.44, 2.02, -0.07], "O135": [1.08, -0.06, 1.78], "Al102": [0.78, 1.59, 1.15], "Al95": [1.11, -1.68, 1.08], "Al104": [-1.88, 1.23, -0.75], "O155": [-0.14, -2.37, 0.14], "O209": [-2.73, -0.19, -0.22], "O128": [1.65, 0.03, -2.22], "O201": [-0.98, 1.29, -2.31], "Al75": [0.02, -0.04, -2.84], "O150": [-1.05, -1.35, 2.27], "O167": [2.28, 1.73, 0.14], "O149": [-0.98, -1.43, -2.32], "O178": [-0.68, 1.58, 2.52], "O193": [2.58, -1.66, 0.11], "Al69": [-0.16, -2.86, -1.55], "Al57": [-0.03, -0.09, 3.27], "Al86": [-1.72, -2.59, 1.11], "Al91": [-2.65, -1.38, -1.57], "O168": [1.16, 3.22, 2.01], "O210": [-3.08, 2.51, -0.89], "O211": [1.92, -2.93, 2.09], "O165": [1.4, 1.01, 4.19], "O175": [-3.14, 3.0, 1.74], "O200": [3.46, 1.88, 2.56], "O171": [3.46, -0.99, 3.15], "O172": [-1.58, -4.21, 1.76], "Al88": [3.07, 0.63, 3.69], "O141": [-0.91, 4.53, 2.08], "Se21": [0.19, 0.02, -5.46], "Al51": [-2.53, 4.7, 1.43], "Al90": [-1.31, -4.29, 3.46], "O132": [-2.45, 5.2, -0.32], "O153": [4.1, 0.9, 5.22], "O194": [-3.97, 5.54, 2.02]}}, "change of HSE06's formation energy in a cell of twice the area, eV": 0.21, "higher_forms_without_the_electronic_search": {"HSE06": [{"eV_higher": 0.13, "net_spin_moment_mu_B": 0, "new_bonds_angstrom": {"Se21–Al75": 2.63, "Al81–O185": 2.13, "Al88–O153": 1.88, "Al98–O114": 2.07, "Al104–O175": 1.86, "Al104–O178": 2.23}, "broken_bonds_angstrom": {"Al74–O200": 2.8, "Al88–O135": 2.91, "Al95–O150": 2.66, "Al104–O201": 3.39, "Al111–O183": 3.03}}], "r²SCAN": [{"eV_higher": 0.17, "net_spin_moment_mu_B": 0, "new_bonds_angstrom": {"Se21–Al75": 2.64, "Al81–O185": 2.15, "Al88–O153": 1.89, "Al98–O114": 2.06, "Al104–O175": 1.87, "Al104–O178": 2.2}, "broken_bonds_angstrom": {"Al74–O200": 2.85, "Al88–O135": 2.91, "Al95–O150": 2.65, "Al104–O201": 3.4, "Al111–O183": 3.01}}, {"eV_higher": 0.77, "net_spin_moment_mu_B": 0, "new_bonds_angstrom": {"Al77–O186": 2.16, "Al88–O153": 1.88, "Al98–O114": 2.12, "Al100–O211": 2.14, "Al104–O178": 1.86}, "broken_bonds_angstrom": {"Al57–O178": 2.65, "Al88–O135": 2.71, "Al112–O178": 3.25}}]}}, {"charge": "+1", "formation_energy_eV": {"HSE06": 5.14, "HISS": 5.15, "r²SCAN": 5.5}, "in_HSE06": {"net_spin_moment_mu_B": 1, "atoms": [{"atom": "Al75", "bonds_angstrom": {"O128": 1.75, "O201": 1.759, "O149": 1.777}, "bond_angles_degrees": [105.3, 118.8, 133.6], "iao_charge": 1.12, "iao_charge_in_the_clean_stack": 1.35}, {"atom": "Al102", "bonds_angstrom": {"O183": 1.789, "O135": 1.802, "O167": 1.827, "O168": 1.912, "O178": 2.029}, "iao_charge": 1.28, "iao_charge_in_the_clean_stack": 1.27}, {"atom": "Al95", "bonds_angstrom": {"O155": 1.731, "O193": 1.768, "O135": 1.779, "O211": 1.833}, "bond_angles_degrees": [84.9, 102.5, 103.0, 109.0, 111.0, 135.1], "iao_charge": 1.31, "iao_charge_in_the_clean_stack": 1.31}, {"atom": "Al104", "bonds_angstrom": {"O209": 1.773, "O210": 1.786, "O183": 1.799, "O201": 1.817}, "bond_angles_degrees": [85.0, 100.3, 101.7, 102.1, 122.0, 139.7], "iao_charge": 1.28, "iao_charge_in_the_clean_stack": 1.34}, {"atom": "Al51", "bonds_angstrom": {"O141": 1.76, "O194": 1.776, "O132": 1.816, "O175": 1.851}, "bond_angles_degrees": [95.0, 98.0, 103.2, 111.4, 114.6, 133.3], "iao_charge": 1.37, "iao_charge_in_the_clean_stack": 1.37}, {"atom": "O172", "bonds_angstrom": {"Al90": 1.713, "Al86": 1.761}, "bond_angles_degrees": [114.6], "iao_charge": -0.93, "iao_charge_in_the_clean_stack": -0.89}, {"atom": "Al88", "bonds_angstrom": {"O200": 1.73, "O171": 1.748, "O165": 1.781, "O153": 1.874}, "bond_angles_degrees": [104.2, 104.3, 104.3, 107.3, 115.5, 120.1], "iao_charge": 1.33, "iao_charge_in_the_clean_stack": 1.32}, {"atom": "O135", "bonds_angstrom": {"Al95": 1.779, "Al102": 1.802, "Al57": 1.852}, "bond_angles_degrees": [101.8, 109.5, 127.3], "iao_charge": -0.89, "iao_charge_in_the_clean_stack": -0.86}], "distances_across_the_defect_angstrom": {"Al75–Al104": 2.77, "Al102–Al104": 3.14, "Al102–Al95": 3.21, "Al75–Al95": 3.58, "Al75–Al102": 3.69, "Al95–Al104": 4.38}, "new_bonds_angstrom": {"Al51–O175": 1.85, "Al88–O153": 1.87}, "broken_bonds_angstrom": {"Al51–O172": 2.62, "Al88–O135": 2.79, "Al111–O183": 2.8}, "largest_move_of_a_host_atom_angstrom": {"within 5 Å": 0.56, "beyond": 0.73}, "hirshfeld_spins": {"Al75": 0.29, "Al104": 0.1, "Al95": 0.08, "O201": 0.06}, "hyperfine_couplings_MHz": [{"atom": "Al75", "isotope": "Al-27", "isotropic": 377.7, "principal_values": [356.6, 357.0, 419.5]}, {"atom": "O201", "isotope": "O-17", "isotropic": -46.9, "principal_values": [-67.4, -36.9, -36.2]}, {"atom": "O128", "isotope": "O-17", "isotropic": -49.9, "principal_values": [-64.5, -42.8, -42.5]}, {"atom": "Al104", "isotope": "Al-27", "isotropic": 35.3, "principal_values": [30.8, 31.3, 43.7]}], "localised_orbitals": [{"eV": 0.82, "spin": "up", "filling": 1.0, "share_on_the_near_atoms": 0.92, "largest_shares": {"Al75": 0.32, "Al104": 0.08, "O201": 0.07, "O128": 0.06}}], "included_correction_for_periodic_images_eV": 0.1, "near_atoms_angstrom": {"Al102": [0.77, 1.54, 1.12], "Al75": [0.1, -0.13, -2.1], "O135": [1.12, -0.08, 1.83], "Al95": [1.08, -1.65, 0.99], "O183": [-0.47, 2.22, 0.02], "Al104": [-1.82, 1.22, -0.63], "O155": [-0.14, -2.58, 0.18], "O201": [-0.91, 1.31, -2.2], "O209": [-2.79, -0.2, -0.18], "O150": [-1.05, -1.39, 2.26], "O167": [2.3, 1.7, 0.15], "O149": [-1.01, -1.5, -2.27], "O128": [1.84, 0.05, -2.26], "O178": [-0.69, 1.54, 2.53], "O193": [2.59, -1.65, 0.07], "Al57": [-0.04, -0.12, 3.27], "Al69": [-0.21, -2.95, -1.54], "Al91": [-2.66, -1.4, -1.52], "Al86": [-1.73, -2.67, 1.13], "O168": [1.17, 3.18, 2.03], "O211": [1.9, -2.91, 2.04], "O210": [-3.07, 2.47, -0.85], "O165": [1.4, 1.0, 4.21], "O175": [-3.14, 2.99, 1.77], "O200": [3.47, 1.86, 2.58], "O171": [3.47, -1.01, 3.19], "Al88": [3.06, 0.61, 3.7], "O172": [-1.64, -4.29, 1.81], "O141": [-0.9, 4.5, 2.12], "Al51": [-2.52, 4.7, 1.45], "Al90": [-1.32, -4.33, 3.5], "O132": [-2.46, 5.17, -0.3], "O153": [4.1, 0.88, 5.24], "O194": [-3.99, 5.51, 2.04]}}, "change of HSE06's formation energy in a cell of twice the area, eV": 0.04}, {"charge": "0", "formation_energy_eV": {"HSE06": 6.78, "HISS": 7.07, "r²SCAN": 7.01}, "in_HSE06": {"net_spin_moment_mu_B": 0, "atoms": [{"atom": "Al75", "bonds_angstrom": {"O128": 1.755, "O201": 1.773, "O149": 1.789}, "bond_angles_degrees": [103.5, 117.9, 118.1], "iao_charge": 1.01, "iao_charge_in_the_clean_stack": 1.35}, {"atom": "Al102", "bonds_angstrom": {"O167": 1.86, "O183": 1.902, "O135": 1.925, "O168": 2.027, "O178": 2.069}, "iao_charge": 0.98, "iao_charge_in_the_clean_stack": 1.27}, {"atom": "Al95", "bonds_angstrom": {"O155": 1.747, "O193": 1.784, "O211": 1.828, "O135": 1.846}, "bond_angles_degrees": [85.0, 97.7, 101.1, 107.0, 108.6, 142.9], "iao_charge": 1.3, "iao_charge_in_the_clean_stack": 1.31}, {"atom": "Al104", "bonds_angstrom": {"O210": 1.797, "O201": 1.845, "O209": 1.846, "O183": 1.918}, "bond_angles_degrees": [82.4, 95.9, 96.6, 98.0, 114.8, 156.3], "iao_charge": 1.2, "iao_charge_in_the_clean_stack": 1.34}], "distances_across_the_defect_angstrom": {"Al75–Al104": 2.59, "Al102–Al104": 2.74, "Al75–Al102": 2.94, "Al102–Al95": 3.1, "Al75–Al95": 3.39, "Al95–Al104": 4.43}, "largest_move_of_a_host_atom_angstrom": {"within 5 Å": 0.25, "beyond": 0.76}, "localised_orbitals": [{"eV": 0.14, "spin": "both", "filling": 1.0, "share_on_the_near_atoms": 0.94, "largest_shares": {"Al75": 0.25, "Al102": 0.19, "Al104": 0.1, "O201": 0.08}}], "included_correction_for_periodic_images_eV": 0.0, "near_atoms_angstrom": {"Al75": [0.1, 0.07, -1.61], "Al102": [0.67, 1.37, 0.95], "Al104": [-1.74, 1.41, -0.37], "Al95": [1.05, -1.71, 1.12], "O135": [1.28, -0.11, 2.02], "O149": [-0.95, -1.32, -2.06], "O201": [-0.9, 1.48, -2.01], "O155": [-0.13, -2.66, 0.24], "O183": [-0.39, 2.69, 0.09], "O128": [1.76, 0.06, -2.17], "O209": [-2.82, -0.06, -0.11], "O167": [2.3, 1.67, 0.12], "O150": [-0.99, -1.46, 2.3], "O178": [-0.76, 1.41, 2.45], "O193": [2.56, -1.66, 0.17], "Al69": [-0.17, -2.83, -1.51], "Al91": [-2.63, -1.25, -1.43], "O168": [1.15, 3.0, 2.06], "O210": [-3.02, 2.61, -0.73], "O211": [1.89, -3.0, 2.1]}}, "change of HSE06's formation energy in a cell of twice the area, eV": 0.01}], "to_add_to_HSE06's_formation_energies_eV": {"with O from amorphous Al₂O₃ that is in equilibrium with the element Al": -5.04}, "agreement_of_the_functionals": {"formation_energies_of_one_sign": "3 of 3"}, "run_times": ["r²SCAN relaxation in our DFT code (220 atoms): 133 s on 16 vCPUs (AMD EPYC).", "search of the defect's forms with the learned potential PET-MAD, 2 runs (219 atoms): 240 to 253 s each on 16 vCPUs (Intel Xeon).", "r²SCAN single point with a search for lower states in our DFT code (220 atoms): 331 s on 16 vCPUs (AMD EPYC).", "r²SCAN rough single points on the proposed forms in our DFT code, 6 runs (219 atoms): 71 to 133 s each on 16 vCPUs (AMD EPYC 9755, Intel Xeon 6975P-C).", "r²SCAN relaxation in our DFT code, 18 runs (219 to 220 atoms): 16 to 41 s each on one H100.", "relaxations with a learned potential, and not DFT, 6 runs (219 atoms): 9 to 21 s each on one shared H100.", "r²SCAN single point with a search for lower states in our DFT code, 3 runs (219 atoms): 13 to 19 s each on one H100.", "HSE06 relaxation in our DFT code, 2 runs (220 to 440 atoms): 34 to 50 s each on one H200.", "HSE06 single point with a search for lower states in our DFT code (220 atoms): 45 s on one H200.", "HSE06 relaxation in our DFT code, 7 runs (219 to 439 atoms): 19 to 122 s each on one H100.", "HSE06 single point with a search for lower states in our DFT code, 5 runs (219 atoms): 38 to 60 s each on one H100.", "HISS single point with a search for lower states in our DFT code, 4 runs (219 to 220 atoms): 61 to 82 s each on one H100.", "TASK single point with a search for lower states in our DFT code, 3 runs (219 atoms): 14 to 20 s each on one H100.", "TASK single point with a search for lower states in our DFT code (220 atoms): 304 s on 16 vCPUs (AMD EPYC)."]}